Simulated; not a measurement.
{"title": "Ni dissolved in CuAl₂", "series": ["Guests in CuAl₂, on the Al site", "Guests in CuAl₂, on the Cu site", "Ni in intermetallic compounds, on a host atom's site"], "method": "Plane-wave PAW DFT in our DFT code, in a neutral periodic cell of the ideal crystal, of fixed size, at 0 K, with no zero-point energy or spin–orbit coupling. The learned potential PET-MAD-S 1.6 proposed starting structures, and gives none of the values. r²SCAN relaxed them with quicker settings: a 2×2×2 k-mesh, a smearing of 0.2 eV, coarser grids, larger cores for a host's late metals, and plane waves that fade out around 390 eV. r²SCAN's energies are single points at those structures, on a 6×6×5 mesh (interpolated from a coarser one) with that cutoff at 510 eV and a search for lower electronic and magnetic states, and are extrapolated from a smearing of 0.1 eV to none. PBEsol, RPBE and optB86b-vdW gave single points on the coarse mesh, with spin only where r²SCAN has moments and with those structures stretched to each one's own lattice, and take r²SCAN's correction for the mesh.", "definitions": "A solution energy is that of putting one guest atom in the crystal, and is positive where that costs energy. The guest comes from face-centred cubic Ni, whose atoms' moments, in μB, are 0.7 in r²SCAN, 0.6 in PBEsol, 0.7 in RPBE and 0.6 in optB86b-vdW. A removed host atom goes to a reservoir at either of two limits. Each is where the host meets that pure element (face-centred cubic Cu; face-centred cubic Al) or, if that comes first, where the other element's vacancies cost nothing. Each method has its own limits, which are named as in r²SCAN. These are outer bounds, which ignore antisites, the host's other compounds and any that the guest would form. A relaxation volume is by how much the defect would swell the crystal at a fixed shape (which the bulk modulus also assumes), from the cell's pressure. The strain energy is roughly what that swelling would take off the solution energy, and hasn't been taken off. A route's highest saddle includes the making of any vacancy, and so is its activation energy in equilibrium, along its easiest direction. Routes and sites that aren't listed aren't compared, and may be lower.", "known_errors": "These solution energies haven't been checked against measurements. In compounds, activation energies were on average 51% off the measured ones, and 9 of 10 were too high. That misses our mark for the values. In tests, a final mesh 1.6 times as dense moved 9 solution energies by 0.03 eV on average (0.9% of their size, and 0.06 eV at most). Cells of twice the size moved 15 solution energies by 0.05 eV on average (1.4% of their size, and 0.19 eV at most). VASP in our DFT code's place moved 9 solution energies by 0.01 eV on average (0.3% of their size, and 0.03 eV at most).", "host": {"name": "CuAl₂", "structure": "the θ phase", "space_group": "I4/mcm (140)", "r²SCAN lattice constants, Å": [6.001, 6.001, 4.801], "r²SCAN bulk modulus, GPa": 114, "supercell": "96 sites, at least 12 Å from their images", "formation energy, eV per atom": {"r²SCAN": -0.16, "PBEsol": -0.17, "RPBE": -0.15, "optB86b-vdW": -0.16}, "r²SCAN mean Bader charges, e": {"Cu": -2.1, "Al": 1.06}, "r²SCAN chemical potentials, in eV from the pure elements'": {"Cu-rich": {"Cu": 0.0, "Al": -0.24}, "Al-rich": {"Cu": -0.48, "Al": 0.0}}}, "sites": {"on the Cu site": {"solution energy, eV": {"against pure Cu": {"r²SCAN": -0.92, "PBEsol": -0.91, "RPBE": -0.88, "optB86b-vdW": -0.91}, "Cu-rich": {"r²SCAN": -0.92, "PBEsol": -0.91, "RPBE": -0.88, "optB86b-vdW": -0.91}, "Al-rich": {"r²SCAN": -1.4, "PBEsol": -1.44, "RPBE": -1.34, "optB86b-vdW": -1.39}}, "agreement": "r²SCAN, PBEsol, RPBE and optB86b-vdW put its value against pure Cu from -0.92 to -0.88 eV, a spread of 4% of r²SCAN's value.", "in r²SCAN": {"guest's nearest atoms' distances, Å": {"Cu": [2.42, 2.42], "Al": [2.5, 2.5, 2.5, 2.5, 2.5, 2.5, 2.5, 2.5]}, "guest's Bader charge, e": -2.9, "guest's Bader volume, Å³": 23.1, "guest's moment, μB": 0.0, "relaxation volume, Å³": -2.7, "those distances in the perfect crystal, Å": {"Cu": [2.4, 2.4], "Al": [2.56, 2.56, 2.56, 2.56, 2.56, 2.56, 2.56, 2.56]}, "guest's distance from the site, Å": 0.0, "largest move of a host atom, Å": 0.06, "strain energy of the fixed cell, eV": 0.0, "atoms around the guest (x y z from it, Å)": "Cu 0.00 0.00 2.42; Cu 0.00 0.00 -2.42; Al 0.94 2.00 -1.17; Al -0.94 -2.00 -1.17; Al 2.00 0.94 1.17; Al -2.00 -0.94 1.17; Al -2.01 0.93 -1.17; Al 2.01 -0.93 -1.17; Al -0.93 2.01 1.18; Al 0.93 -2.01 1.18"}}, "on the Al site": {"solution energy, eV": {"against pure Al": {"r²SCAN": 0.26, "PBEsol": 0.3, "RPBE": 0.26, "optB86b-vdW": 0.31}, "Cu-rich": {"r²SCAN": 0.02, "PBEsol": 0.04, "RPBE": 0.03, "optB86b-vdW": 0.06}, "Al-rich": {"r²SCAN": 0.26, "PBEsol": 0.3, "RPBE": 0.26, "optB86b-vdW": 0.31}}, "agreement": "r²SCAN, PBEsol, RPBE and optB86b-vdW put its value against pure Al from 0.26 to 0.31 eV, a spread of 19% of r²SCAN's value.", "in r²SCAN": {"guest's nearest atoms' distances, Å": {"Al": [2.49, 2.67, 2.67, 2.98, 2.98, 2.98, 2.98, 3.18, 3.18, 3.19, 3.19], "Cu": [2.61, 2.61, 2.61, 2.61]}, "guest's Bader charge, e": -0.67, "guest's Bader volume, Å³": 16.1, "guest's moment, μB": 0.0, "relaxation volume, Å³": -6.7, "those distances in the perfect crystal, Å": {"Cu": [2.56, 2.56, 2.56, 2.56], "Al": [2.7, 2.85, 2.85, 3.07, 3.07, 3.07, 3.07, 3.19, 3.19, 3.19, 3.19]}, "guest's distance from the site, Å": 0.06, "largest move of a host atom, Å": 0.21, "strain energy of the fixed cell, eV": 0.01, "atoms around the guest (x y z from it, Å)": "Al -1.76 1.76 0.00; Cu -0.96 -2.12 -1.19; Cu 2.12 0.96 -1.19; Cu -0.96 -2.12 1.19; Cu 2.12 0.96 1.19; Al 1.03 -1.03 -2.24; Al 1.03 -1.03 2.24; Al -1.84 -0.05 -2.35; Al 0.05 1.84 -2.35; Al -1.84 -0.05 2.35; Al 0.05 1.84 2.35; Al -2.97 -1.14 0.00; Al 1.14 2.97 0.00; Al 1.10 -3.00 0.00; Al 3.00 -1.10 0.00"}}}, "compared": {"Cu-rich": {"lowest of these sites": {"r²SCAN": "Cu site", "PBEsol": "Cu site", "RPBE": "Cu site", "optB86b-vdW": "Cu site"}, "each route's highest saddle over the guest on its lowest site, eV": {"by Al vacancies": {"r²SCAN": 2.74, "PBEsol": 2.93, "RPBE": 2.56, "optB86b-vdW": 2.74}}}, "Al-rich": {"lowest of these sites": {"r²SCAN": "Cu site", "PBEsol": "Cu site", "RPBE": "Cu site", "optB86b-vdW": "Cu site"}, "each route's highest saddle over the guest on its lowest site, eV": {"by Al vacancies": {"r²SCAN": 3.7, "PBEsol": 3.97, "RPBE": 3.47, "optB86b-vdW": 3.7}}}}, "run_times": ["r²SCAN relaxation of the perfect supercell, in our DFT code (96 atoms): 31 s on 16 vCPUs (AMD EPYC).", "r²SCAN single points at the full cutoff, on the fine mesh with a search for lower electronic states, and on the coarse mesh, in our DFT code, 3 runs (96 atoms): 618 to 667 s each on 16 vCPUs (AMD EPYC).", "single points in PBEsol, RPBE, optB86b-vdW, in our DFT code, 3 runs (96 atoms): 89 to 103 s each on 8 vCPUs (AMD EPYC).", "relaxations of a reference crystal or molecule in each functional, in our DFT code, 8 runs (1 to 6 atoms): 6 to 105 s each on 8 vCPUs (AMD EPYC, Intel Xeon).", "a search for single sites' forms with the learned potential PET-MAD-S 1.6, which only proposes structures, 2 runs (96 atoms): 38 to 112 s each on 4 vCPUs (AMD EPYC, Intel Xeon).", "r²SCAN relaxations of one site, in our DFT code, 2 runs (96 atoms): 87 to 191 s each on 8 vCPUs (AMD EPYC)."]}